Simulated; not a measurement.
{"formula": "CdAlAsSe", "space_group": "R3m", "property": "point defect", "of": {"defect": "Se vacancy"}, "method": {"name": "HSE06 supercell at one k-point, with the atoms held where r²SCAN+rVV10 left them after a search in PBEsol, and corrected for its size", "program": "VASP 6.6.1, with our DFT code for the band gap and the permittivities, and pydefect 0.10.1 for the correction", "known_error": "Seven anion vacancies' levels were 0.5 eV from measured ones on average."}, "notes": ["Charges from +2 to −4 were calculated, in a supercell of 48 atoms whose images lie 11.0 Å apart. There, at one mean-value k-point, away from Γ, VASP relaxed 20 defect structures with PBEsol, and then, with r²SCAN+rVV10, the best at each charge that the defect held. A relaxation stops, often at its first step in the second functional, once it is predicted to gain under 4 meV more in the first or 8 meV in the second, and that gain is counted. One that runs out of steps may have up to 50 meV left. The size correction (after Kumagai and Oba) uses a static permittivity of 10.0 to 10.5 by axis.", "The remaining notes are on the crystal's structure and ground state.", "The gap in r²SCAN+rVV10 is typically 20 to 30% too narrow, by our tests."], "structure": {"cell": {"a": 4.104, "c": 20.663}, "sites": [["Cd", "3a", 0, 0, 0], ["Al", "3a", 0, 0, 0.4935], ["As", "3a", 0, 0, 0.1254], ["Se", "3a", 0, 0, 0.6105]], "relaxed_in": "r²SCAN+rVV10", "starting_structure": "a calculated one, made by putting other elements into a structure from the Materials Project or the Crystallography Open Database and relaxing it with the learned potential PET-OMat"}, "values": {"host_band_gap_eV": 2.01, "stable_charges": [2, 0], "transition_levels": [{"charges": "+2/0", "above_valence_band_eV": 0.58, "below_conduction_band_eV": 1.43}]}, "ground_state": {"method": "r²SCAN+rVV10", "program": "our DFT code", "energy_above_hull_meV_per_atom": 11, "magnetic_order": "none"}, "notes_on_the_results": {"notes": ["VASP then ran HSE06 on five of the defect's structures and on the perfect cell, with the atoms held. Those are the states that were stable in r²SCAN or might become so, and the hybrid hasn't tested any other charge. The valence-band top is the perfect cell's highest level, moved by r²SCAN's step from its k-point to the true top, and the gap of 2.0 eV is HSE06's by our DFT code.", "As the Fermi level rises through the gap, the defect's charge goes from +2 to 0. (+2/0) lies 0.58 eV above the valence-band top and 1.43 eV below the conduction-band bottom. It takes more than one electron at once (negative U), and there the charge +1 lies 0.39 eV higher. No negative state was found to be stable in the gap (though the crossing (0/−1) lies only 0.17 eV inside the conduction band).", "Counting from the valence-band top, the study from r²SCAN+rVV10's energies, in the same gap, has (+2/0) at 0.39 eV.", "At a charge of +2, its nearest Al (at first 2.42 Å away) moves about 0.5 Å outwards, and its 3 nearest Cd (at first 2.64 Å away) move about 0.35 Å outwards. At a charge of 0, its nearest Al (at first 2.42 Å away) moves about 0.25 Å outwards, and its 3 nearest Cd (at first 2.64 Å away) move about 0.65 Å inwards."]}, "run_times": {"this_property": ["Our DFT code, r²SCAN single point, 2 runs (4 atoms): 6 s (108 k-points) and 7 s (400 k-points) on 4 vCPUs (Intel Xeon 6975P-C).", "Our DFT code, r²SCAN single point with band energies, 3 runs (4 atoms): from 4 s (108 k-points, bands at 3 k-points) to 10 s (108 k-points, bands at 68 k-points) on 4 vCPUs, summing to 21 s.", "Our DFT code, HSE06 single point (4 atoms, 108 k-points): 13 s on 16 vCPUs (AMD EPYC).", "Our DFT code, r²SCAN DFPT Γ-point phonons, permittivity and Born charges with their ground state (4 atoms, 196 k-points, 9×9×9 k-mesh for the density and further k-points of its own for the field's response): 78 s on 4 vCPUs (AMD EPYC).", "pydefect, finite-size charge corrections, 26 runs: 2 to 3 s each on 4 vCPUs (AMD EPYC), summing to 59 s.", "Its runs, timed or not, include those on the perfect crystal, and the semilocal search for the defect's structures."]}}